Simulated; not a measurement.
{"formula": "Y2Se3", "space_group": "Fddd", "property": "Seebeck coefficient against doping and temperature", "of": {"carriers": "holes"}, "method": {"name": "Boltzmann equation at a constant relaxation time, on HSE06's bands with spin–orbit coupling, as our own script fitted them to its levels and r²SCAN's", "program": "The DFT code and BoltzTraP2 26.3.1", "known_error": "In our only tests with gaps over 1 eV in r²SCAN, on three oxides and TiCoSb, whose gaps reach 2.2 eV, it fell short of all 14 measured coefficients, typically by a third. Our checks add no k-points between the lines that a note describes, so a value can occasionally be off by several times what they show, above all where many bands cross near an edge, as in a supercell."}, "notes": ["Each mass is that of one parabolic band with as many holes and the same conductivity or Seebeck coefficient.", "The values without an axis are for grains of all orientations side by side.", "While one sign of carrier conducts, the coefficient depends on how the relaxation time changes with energy, and not on its length. The second set of values has scattering in proportion to the density of states, which in doped crystals missed measurements by more, nearly always falling short, and sometimes had the wrong sign.", "The highest power factor is sought among the dopings of 10¹⁷ to 10²¹ per cm³ that give the coefficient the carriers' own sign, and leave the Fermi level within 0.5 eV of the gap.", "Doping only moves the Fermi level in the static crystal's bands, which is crude at 10²¹ per cm³. Phonon drag and polarons are left out, and whether the crystal can be so doped or so heated isn't calculated.", "The remaining notes are on the crystal's structure and ground state.", "The gap in r²SCAN+rVV10 is typically 20 to 30% too narrow, by our tests."], "structure": {"origin_choice": 2, "cell": {"a": 8.176, "b": 11.46, "c": 24.404}, "sites": [["Y", "16g", 0.125, 0.125, 0.0409], ["Y", "16g", 0.125, 0.125, 0.3779], ["Se", "16e", 0.368, 0.125, 0.125], ["Se", "32h", 0.1178, 0.3729, 0.2063]], "relaxed_in": "r²SCAN+rVV10", "starting_structure": "a calculated one from the Materials Project"}, "values": {"net_doping_per_cm3": [1e+18, 1e+19, 1e+20, 1e+21], "seebeck_coefficient_microvolt_per_K": {"300 K": [487, 292, 120, 28], "600 K": [580, 382, 194, 58], "900 K": [635, 437, 244, 87]}, "seebeck_coefficient_with_scattering_by_density_of_states_microvolt_per_K": {"300 K": [430, 239, 79, 0], "600 K": [522, 325, 140, 7], "900 K": [572, 375, 183, 24]}, "seebeck_coefficient_by_axis_microvolt_per_K": {"a": {"300 K": [484, 290, 120, 31], "600 K": [580, 383, 196, 62], "900 K": [637, 439, 247, 90]}, "b": {"300 K": [487, 292, 120, 32], "600 K": [580, 383, 196, 65], "900 K": [638, 440, 248, 94]}, "c": {"300 K": [492, 296, 121, 19], "600 K": [579, 381, 192, 46], "900 K": [628, 430, 237, 74]}}, "conductivity_over_relaxation_time_1e18_per_ohm_m_s": {"300 K": [0.041, 0.41, 3.9, 26], "600 K": [0.037, 0.37, 3.6, 25], "900 K": [0.033, 0.33, 3.1, 23]}, "conductivity_over_relaxation_time_by_axis_1e18_per_ohm_m_s": {"a": {"300 K": [0.041, 0.4, 3.8, 27], "600 K": [0.037, 0.36, 3.5, 25], "900 K": [0.032, 0.32, 3.1, 23]}, "b": {"300 K": [0.043, 0.43, 4.1, 29], "600 K": [0.039, 0.39, 3.7, 27], "900 K": [0.035, 0.34, 3.3, 25]}, "c": {"300 K": [0.04, 0.4, 3.8, 23], "600 K": [0.036, 0.36, 3.5, 22], "900 K": [0.031, 0.31, 3.0, 20]}}, "undoped_seebeck_coefficient_microvolt_per_K": {"900 K": -406}, "undoped_seebeck_coefficient_with_scattering_by_density_of_states_microvolt_per_K": {"900 K": -416}, "undoped_seebeck_coefficient_by_axis_microvolt_per_K": {"a": {"900 K": -435}, "b": {"900 K": -421}, "c": {"900 K": -356}}, "undoped_conductivity_over_relaxation_time_1e18_per_ohm_m_s": {"900 K": 5.2e-05}, "undoped_conductivity_over_relaxation_time_by_axis_1e18_per_ohm_m_s": {"a": {"900 K": 5.2e-05}, "b": {"900 K": 5.6e-05}, "c": {"900 K": 4.7e-05}}, "undoped_carriers_of_each_sign_per_cm3": {"900 K": 540000000000000.0}, "fermi_level_below_the_valence_band_top_eV": {"300 K": [-0.08, -0.01, 0.07, 0.31], "600 K": [-0.22, -0.1, 0.04, 0.3], "900 K": [-0.38, -0.2, -0.01, 0.27]}, "conductivity_mass_in_electron_masses": {"300 K": [0.68, 0.69, 0.72, 1.1], "600 K": [0.76, 0.76, 0.79, 1.1], "900 K": [0.86, 0.86, 0.9, 1.2]}, "seebeck_mass_in_electron_masses": {"300 K": [0.95, 0.96, 0.98, 0.93], "600 K": [0.98, 0.98, 0.99, 0.99], "900 K": [1.0, 1.0, 1.0, 1.0]}, "highest_power_factor_over_relaxation_time_1e10_W_per_m_K2_s": {"300 K": 5.7, "600 K": 14, "900 K": 22}, "doping_at_that_power_factor_per_cm3": {"300 K": 8e+19, "600 K": 2e+20, "900 K": 3e+20}, "seebeck_coefficient_at_that_power_factor_microvolt_per_K": {"300 K": 135, "600 K": 150, "900 K": 160}, "gap_of_these_bands_eV": 1.93}, "ground_state": {"method": "r²SCAN+rVV10", "program": "dft", "energy_above_hull_meV_per_atom": 0, "magnetic_order": "none"}, "notes_on_the_results": {"notes": ["The bands are r²SCAN's, corrected by a fit to HSE06's own levels at 34 k-points. Near the edges the fit misses a point that is left out of it by about 1 meV, on average.", "The bands have a gap of 1.93 eV, against a gap of 1.54 eV in r²SCAN with spin–orbit coupling.", "The sums count the calculated bands' states within 1.2 eV of the band edges, with BoltzTraP2's limit on the Fermi function's argument (fd._FD_XMAX) set to 60. For the second set, our script finds the mean squared velocity at each energy in bins of 0.005 meV, on up to eight randomly shifted k-meshes.", "BoltzTraP2 interpolated the bands from 846 k-points that symmetry leaves distinct, and misses further points near the edges by about 1 meV. The crystal's lattice planes lie up to 12.2 Å apart, so each k-point near a band edge was put on a line of 16 across the zone, at right angles to those planes. As a check, the sums were repeated with lines of half as many, and with a Fourier series that is smoother from one line to the next, each time with other random shifts. That changes the given tables of Seebeck coefficients and conductivities by 2% or less, with a coefficient's size taken as at least 86 μV/K and at most 500.", "The undoped values hang on the gap, and the coefficient above all on the assumption that electrons and holes have the same relaxation time. At 900 K they hold only for a perfect crystal, since a real one's defects can outnumber so few carriers. At 300 and 600 K so few carriers cross the gap that they aren't given."]}, "run_times": {"this_property": ["r²SCAN single point (20 atoms, 25 k-points): 19 s on 4 vCPUs (AMD EPYC).", "r²SCAN single point (20 atoms, 96 k-points): 13 s on 16 vCPUs (AMD EPYC).", "r²SCAN single point with band energies (20 atoms, 25 k-points, bands at 33 k-points): 14 s on 16 vCPUs (AMD EPYC).", "r²SCAN single point with band energies (20 atoms, 25 k-points, bands at 8 k-points): 22 s on 4 vCPUs (AMD EPYC).", "r²SCAN+SOC single point with band energies, 19 runs (20 atoms, 25 k-points): from 26 s (bands at 4 k-points) to 6.1 min (bands at 53 k-points) on 16 vCPUs, summing to 43 min.", "Gaussian-process model of a hybrid's correction to the bands, 3 runs: 1 to 2 s each on 4 vCPUs (Intel Xeon), summing to 5 s.", "HSE06+SOC single point with band energies, 5 runs (20 atoms, 9 k-points, bands at 6 k-points, light settings): 3.2 to 3.6 min each on 32 vCPUs, summing to 17 min.", "BoltzTraP2, band interpolation and Boltzmann transport, 3 runs (20 atoms, 14 bands): from 13 s (446 irreducible k-points) to 15 s (846 irreducible k-points) on 4 vCPUs (AMD EPYC), summing to 41 s.", "Together these used 21 vCPU-hours."]}}